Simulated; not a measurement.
{"material": "amorphous SiO₂/largely crystalline HfO₂ with an oxide layer of 75% Tb and 25% Ca", "family": "dipole layers between amorphous silica and largely crystalline hafnia", "design": {"dopant": "Tb", "codopant": "Ca", "share": 25}, "added_cations_1e14_per_cm2": {"Ca": 1.81, "Tb": 5.44}, "method": "Learned potentials made this structure. NEP89 quenched the two films, and PET-MAD relaxed them, and then, with every mass set to 25 u, melted the middle of the stack at 5000 K, held it at 3200 K for 4.5 ps, cooled it to 1400 K in 9 ps and then to 100 K, and relaxed it. r²SCAN in our DFT code at 500 eV (PAW, Γ point, dipole correction) then relaxed it for up to 12 steps, towards 0.12 eV/Å. Atoms tagged 0 stayed where the potentials put them, and those tagged 2 moved as one body. The undoped stacks' and crystalline oxides' values were calculated beforehand in our DFT code, with the same PAW files. A threshold shift is the vacuum step of a blank, which is the same stack with a layer of HfO₂, less this stack's. The learned potential is poor for open 4f shells, so it melted Y in place of Tb, and only the DFT relaxation tells the two apart. There Tb is trivalent, with its 4f electrons held in the core, so their levels are left out of the gap.", "check_against_measurements": "This method missed its check: for six elements, differences between mean shifts were 0.32 V off, where 0.25 was allowed and predicting no change gives 0.44. That supports a large change's direction, and not its size. The other quantities are unchecked. No measured shift was compared for Ca. No measured shift was compared for Tb.", "limits": "There is no silicon channel, gate metal or fixed charge, and the layer was put at the interface by hand. The potentials have no explicit long-range electrostatics. PET-MAD's energies favour large dipoles more than r²SCAN's do, so it probably exaggerates differences between layers. The slab's free faces can set its gap. The melt's height is fixed by an assumed volume for each oxide, which the added thickness mostly repeats.", "note": "This is one small glass. Its step scatters from glass to glass by 0.6 to 1.2 V, depending on the layer, so only the mean of many is a prediction. A state's shares are as our DFT code divides it among the atoms, and another division would give other shares.", "caution": "Some of these results are doubtful; see the notes after them.", "zero_of_the_shifts": "The blank only adds HfO₂ to HfO₂, which should shift nothing, yet its vacuum step lies 0.26 ± 0.05 V from that of the stack with no layer, for an unknown cause. So the zero of these shifts is unsure by about that much, and those from the blank were mostly more negative than the measured ones.", "threshold_shift_of_all_cells_V": {"mean": -0.544, "standard_error": 0.074, "cells": 127, "mean_from_the_stack_with_no_layer": -0.282}, "r2SCAN": {"vacuum_step_hafnia_less_silica_eV": -1.12, "slab_gap_eV": 4.065, "highest_filled_state_shares": {"O": 0.95, "Si": 0.03, "Hf": 0.0, "Ca": 0.01, "Tb": 0.0}, "lowest_empty_state_shares": {"O": 0.39, "Si": 0.0, "Hf": 0.59, "Ca": 0.0, "Tb": 0.01}, "threshold_shift_V": 0.324, "largest_force_left_eV_per_angstrom": 0.097, "dopants": {"Ca": {"effective_coordination_number": 3.59, "oxygen_bond_angstrom": 2.288, "share_of_its_oxygens_on_Si": 0.5, "share_of_its_oxygens_on_Hf": 0.5}, "Tb": {"effective_coordination_number": 5.62, "oxygen_bond_angstrom": 2.27, "share_of_its_oxygens_on_Si": 0.3, "share_of_its_oxygens_on_Hf": 0.78}}, "Si_O_Si_bridges": 42, "oxygens_on_one_Si": 12, "O_O_bonds": 0}, "structure_from_the_learned_potentials": {"cell_angstrom": [10.5, 10.5, 29.0], "elements": "O Si O O Si O O O Si O O O Si Si O O Si O O Si Si Si O O O O O O O Si Si O O Si O Si Si O Si O O O O O O O Si O O Si O Si O Si O Si O O O Si O O O Si O O Si Si O O O O O O Hf O O Hf O Hf O Hf O O Hf O O O O O O Hf O O Hf Hf O O Hf O Hf O O O O O O Hf Hf Hf O Hf O Hf Hf O Hf O O O O Hf O O O Hf Hf O O Hf O O O Hf O O Hf O O O Hf O O O Ca Tb O O Tb Tb O O Tb O Tb O Ca O O O O O Tb", "tags": "1110100111100111100000000110110111001101000010001111101001101001000010112221222212112121221121211111221121111122211211221122122112221211122212211111111111111111111", "positions_angstrom": [[8.72, 8.645, 12.992], [9.827, 9.33, 12.106], [5.94, 6.092, 9.151], [5.727, 4.44, 7.31], [5.997, 8.196, 11.041], [9.86, 3.636, 5.911], [4.069, 10.345, 7.649], [5.071, 8.04, 17.848], [3.351, 1.446, 11.371], [6.829, 3.83, 9.698], [7.408, 7.79, 10.305], [3.89, 1.062, 5.307], [5.192, 7.603, 6.095], [6.045, 0.863, 10.842], [1.097, 4.408, 9.833], [3.256, 5.745, 9.106], [1.626, 5.825, 9.206], [2.062, 2.992, 5.659], [9.553, 6.292, 6.069], [6.739, 4.906, 8.468], [4.602, 10.347, 6.104], [10.162, 10.208, 6.537], [0.714, 2.523, 7.847], [4.682, 3.587, 5.223], [3.867, 2.398, 7.565], [0.102, 6.218, 12.544], [2.567, 0.63, 12.505], [0.279, 1.008, 5.739], [8.905, 2.31, 9.125], [8.478, 8.641, 9.415], [3.622, 2.554, 5.946], [1.238, 6.945, 10.257], [1.365, 0.812, 14.95], [5.053, 9.26, 16.66], [6.201, 0.14, 6.272], [4.479, 6.776, 8.938], [1.286, 7.103, 11.875], [0.634, 1.811, 10.268], [4.22, 1.172, 8.591], [3.238, 0.856, 9.85], [7.399, 4.626, 5.335], [4.439, 8.884, 5.397], [8.222, 4.952, 7.782], [5.248, 6.187, 5.3], [5.686, 1.229, 9.281], [1.017, 6.368, 7.776], [5.783, 4.693, 5.718], [9.318, 7.638, 8.404], [8.618, 3.904, 11.451], [1.276, 3.191, 10.915], [2.124, 9.05, 14.179], [1.498, 10.437, 13.528], [10.477, 0.133, 12.909], [8.778, 4.847, 6.235], [7.415, 1.642, 11.158], [7.301, 9.563, 6.774], [8.658, 9.953, 5.996], [2.867, 2.977, 11.192], [4.661, 7.904, 10.105], [10.303, 7.266, 7.16], [4.913, 1.537, 11.796], [10.142, 0.188, 8.091], [4.367, 7.405, 7.465], [8.028, 2.907, 10.34], [7.586, 9.566, 8.377], [0.325, 8.695, 6.506], [10.347, 1.604, 8.858], [0.586, 2.57, 6.231], [0.718, 3.366, 12.412], [6.732, 8.081, 6.372], [9.33, 9.51, 10.506], [6.064, 9.808, 11.212], [8.747, 9.545, 21.763], [5.248, 6.822, 21.962], [1.748, 8.297, 23.348], [3.437, 5.425, 20.108], [3.49, 1.901, 23.772], [10.494, 0.46, 22.242], [5.241, 4.293, 21.766], [10.494, 5.709, 22.249], [6.755, 5.878, 16.194], [5.25, 8.296, 23.352], [1.281, 2.601, 17.436], [3.605, 8.121, 19.847], [6.996, 0.458, 22.249], [3.536, 0.129, 19.9], [6.994, 1.898, 23.777], [8.872, 5.561, 18.026], [10.498, 9.592, 23.715], [1.746, 6.822, 21.96], [3.207, 2.916, 19.612], [8.764, 4.192, 19.636], [1.744, 1.573, 21.956], [10.297, 8.283, 19.482], [8.742, 3.045, 23.353], [0.101, 6.775, 18.187], [7.137, 8.301, 19.489], [1.912, 7.967, 18.029], [7.056, 1.76, 17.95], [1.702, 5.435, 18.102], [1.742, 3.044, 23.349], [7.001, 9.592, 23.725], [4.926, 5.181, 14.076], [6.661, 3.034, 16.376], [3.497, 7.152, 23.772], [5.052, 5.119, 18.162], [8.908, 2.889, 17.836], [5.308, 9.413, 19.607], [10.408, 1.534, 18.472], [4.972, 4.644, 15.969], [10.494, 1.898, 23.773], [3.496, 5.709, 22.247], [8.747, 6.823, 21.961], [1.864, 9.329, 19.636], [1.676, 4.151, 19.675], [8.744, 1.575, 21.96], [9.72, 4.604, 13.021], [10.47, 5.512, 20.121], [3.5, 9.595, 23.723], [10.499, 7.15, 23.776], [5.182, 2.215, 18.428], [8.686, 9.565, 19.691], [5.253, 9.543, 21.767], [5.246, 1.571, 21.963], [7.987, 5.219, 13.855], [8.749, 8.296, 23.35], [6.995, 5.708, 22.25], [10.487, 0.256, 20.16], [10.221, 7.723, 16.535], [3.495, 0.459, 22.246], [6.985, 4.341, 23.726], [1.752, 9.544, 21.762], [10.494, 2.957, 19.885], [5.242, 3.046, 23.351], [6.917, 0.24, 20.128], [3.575, 9.921, 16.65], [3.454, 6.612, 18.332], [8.736, 4.295, 21.768], [6.999, 7.148, 23.777], [1.742, 4.293, 21.766], [5.114, 3.792, 19.697], [10.487, 4.34, 23.723], [3.491, 4.344, 23.724], [8.749, 0.325, 18.089], [6.319, 5.012, 12.341], [4.006, 7.245, 14.065], [0.801, 8.627, 11.973], [5.92, 10.333, 17.603], [6.834, 6.544, 18.25], [3.288, 1.502, 17.759], [1.383, 0.076, 18.056], [5.85, 7.364, 12.44], [8.352, 4.387, 16.048], [7.036, 5.413, 20.118], [1.379, 9.223, 16.22], [3.699, 6.291, 16.22], [7.483, 7.535, 14.324], [10.216, 4.007, 14.91], [7.113, 2.959, 19.636], [5.557, 8.651, 15.27], [3.608, 3.125, 16.047], [2.697, 6.74, 12.506], [1.573, 2.945, 15.253]]}, "structure_after_r2SCAN": {"cell_angstrom": [10.5, 10.5, 29.0], "elements": "O Si O O Si O O O Si O O O Si Si O O Si O O Si Si Si O O O O O O O Si Si O O Si O Si Si O Si O O O O O O O Si O O Si O Si O Si O Si O O O Si O O O Si O O Si Si O O O O O O Hf O O Hf O Hf O Hf O O Hf O O O O O O Hf O O Hf Hf O O Hf O Hf O O O O O O Hf Hf Hf O Hf O Hf Hf O Hf O O O O Hf O O O Hf Hf O O Hf O O O Hf O O Hf O O O Hf O O O Ca Tb O O Tb Tb O O Tb O Tb O Ca O O O O O Tb", "tags": "1110100111100111100000000110110111001101000010001111101001101001000010112221222212112121221121211111221121111122211211221122122112221211122212211111111111111111111", "positions_angstrom": [[8.677, 8.954, 12.937], [9.773, 9.561, 11.99], [5.927, 6.07, 9.195], [5.727, 4.44, 7.31], [5.954, 8.325, 10.987], [9.86, 3.636, 5.911], [4.069, 10.345, 7.649], [4.712, 8.512, 17.542], [3.355, 1.662, 11.299], [6.82, 3.818, 9.679], [7.378, 7.858, 10.314], [3.89, 1.062, 5.307], [5.192, 7.603, 6.095], [6.042, 0.976, 10.812], [0.995, 4.559, 9.86], [3.255, 5.754, 9.136], [1.625, 5.909, 9.209], [2.062, 2.992, 5.659], [9.553, 6.292, 6.069], [6.739, 4.906, 8.468], [4.602, 10.347, 6.104], [10.162, 10.208, 6.537], [0.714, 2.523, 7.847], [4.682, 3.587, 5.223], [3.867, 2.398, 7.565], [-0.1, 6.474, 12.274], [2.566, 0.9, 12.45], [0.279, 1.008, 5.739], [8.858, 2.247, 9.008], [8.469, 8.658, 9.392], [3.622, 2.554, 5.946], [1.29, 7.153, 10.128], [1.153, 1.181, 14.736], [4.714, 9.741, 16.374], [6.201, 0.14, 6.272], [4.479, 6.776, 8.938], [1.172, 7.319, 11.735], [0.57, 1.946, 10.289], [4.22, 1.172, 8.591], [3.223, 0.949, 9.842], [7.399, 4.626, 5.335], [4.439, 8.884, 5.397], [8.222, 4.952, 7.782], [5.248, 6.187, 5.3], [5.698, 1.258, 9.238], [1.017, 6.368, 7.776], [5.783, 4.693, 5.718], [9.318, 7.638, 8.404], [8.825, 3.893, 11.213], [1.199, 3.341, 10.924], [1.931, 9.366, 14.03], [1.394, 10.765, 13.368], [10.421, 0.427, 12.655], [8.778, 4.847, 6.235], [7.445, 1.682, 11.134], [7.301, 9.563, 6.774], [8.658, 9.953, 5.996], [2.817, 3.163, 11.088], [4.654, 7.966, 10.04], [10.303, 7.266, 7.16], [4.922, 1.76, 11.702], [10.142, 0.188, 8.091], [4.367, 7.405, 7.465], [8.057, 2.899, 10.244], [7.586, 9.566, 8.377], [0.325, 8.695, 6.506], [10.347, 1.604, 8.858], [0.586, 2.57, 6.231], [0.731, 3.602, 12.458], [6.732, 8.081, 6.372], [9.262, 9.637, 10.41], [5.985, 9.928, 11.19], [8.364, 10.098, 21.426], [4.865, 7.375, 21.625], [1.366, 8.85, 23.011], [3.067, 5.934, 19.767], [3.107, 2.454, 23.434], [10.112, 1.013, 21.904], [4.858, 4.846, 21.428], [10.112, 6.262, 21.911], [6.465, 6.316, 15.832], [4.867, 8.849, 23.015], [0.927, 3.065, 17.118], [3.244, 8.627, 19.524], [6.613, 1.011, 21.912], [3.155, 0.64, 19.58], [6.611, 2.451, 23.44], [8.522, 6.011, 17.709], [10.115, 10.145, 23.378], [1.363, 7.375, 21.623], [2.828, 3.414, 19.314], [8.382, 4.69, 19.331], [1.362, 2.126, 21.619], [9.929, 8.793, 19.173], [8.359, 3.598, 23.016], [-0.268, 7.242, 17.914], [6.76, 8.83, 19.175], [1.532, 8.416, 17.738], [6.684, 2.205, 17.744], [1.331, 5.911, 17.764], [1.359, 3.597, 23.012], [6.618, 10.145, 23.388], [4.635, 5.42, 13.862], [6.298, 3.483, 16.108], [3.114, 7.705, 23.434], [4.743, 5.595, 17.864], [8.51, 3.349, 17.575], [4.93, 9.91, 19.29], [10.047, 2.04, 18.148], [4.706, 4.946, 15.745], [10.111, 2.45, 23.436], [3.113, 6.262, 21.91], [8.364, 7.376, 21.624], [1.509, 9.813, 19.329], [1.305, 4.64, 19.342], [8.362, 2.128, 21.622], [9.541, 4.864, 12.802], [10.099, 6.041, 19.79], [3.117, 10.147, 23.386], [10.116, 7.703, 23.439], [4.811, 2.704, 18.144], [8.328, 10.067, 19.36], [4.87, 10.096, 21.43], [4.863, 2.124, 21.626], [7.76, 5.441, 13.508], [8.366, 8.849, 23.012], [6.612, 6.261, 21.913], [10.09, 0.793, 19.835], [9.752, 8.168, 16.265], [3.112, 1.012, 21.909], [6.602, 4.893, 23.389], [1.369, 10.096, 21.425], [10.128, 3.475, 19.566], [4.859, 3.599, 23.014], [6.554, 0.798, 19.768], [3.223, 10.351, 16.379], [3.096, 7.074, 17.992], [8.353, 4.848, 21.431], [6.617, 7.701, 23.44], [1.359, 4.846, 21.429], [4.728, 4.278, 19.397], [10.105, 4.893, 23.385], [3.108, 4.896, 23.386], [8.399, 0.79, 17.744], [5.979, 5.236, 12.18], [3.834, 7.593, 13.945], [0.73, 8.851, 11.823], [5.552, 10.822, 17.322], [6.497, 7.054, 17.904], [2.915, 1.938, 17.448], [1.005, 0.531, 17.763], [5.742, 7.561, 12.399], [8.053, 4.779, 15.775], [6.691, 5.957, 19.792], [0.956, 9.646, 15.968], [3.406, 6.678, 15.954], [7.32, 7.878, 14.176], [9.966, 4.416, 14.716], [6.725, 3.484, 19.37], [5.315, 9.134, 15.025], [3.303, 3.511, 15.791], [2.517, 6.907, 12.454], [1.342, 3.342, 14.836]]}, "notes_on_the_results": {"known_limit": "Where our DFT code holds a lanthanide's 4f shell in the core, it uses pslibrary's PAW files with an added f projector. That projector was set by agreement with VASP, so a repeat in VASP isn't wholly independent. "}, "run_times": ["melt and quench of 2 cells with the learned potential PET-MAD, 64 runs (163 atoms): 2,043 to 5,479 s each on 4 vCPUs (AMD EPYC, Intel Xeon).", "r²SCAN relaxation in our DFT code, 127 runs (163 atoms): 131 to 1,026 s each on 16 vCPUs (AMD EPYC, Intel Xeon).", "HSE06 single point in our DFT code, 4 runs (163 atoms): 568 to 912 s each on 16 vCPUs (AMD EPYC, Intel Xeon)."]}